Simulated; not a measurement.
{"formula": "BaSr2In2", "space_group": "P4/mbm", "property": "orbital make-up of the electronic states", "method": {"name": "r²SCAN, with Löwdin's projections of the states", "program": "our DFT code", "known_error": "In our tests on 61 crystals, our DFT code and VASP agreed within 0.05 eV on a centre and 1 point on a share nine times in ten, but another choice of orbitals often changes a share by 10 to 60% of itself, and typically moves a centre by 0.1 eV, or by 0.3 for an early metal's d and 0.7 for a metal's p."}, "notes": ["Our DFT code projects the states on free atoms' orbitals, made orthogonal by Löwdin's method, and our own script averages over energy, so counts and shares are approximate.", "A shell's centre is the mean energy of the middle 80% of its filled states, over all its element's atoms, and its marks are the means around their 10% and 90% points. Its count includes its share of the bonds, so a formally empty shell has one too.", "Energies are from the Fermi level, and states are counted down to −17 eV. A shell may have gaps between its marks, so its centre is a mean and needn't be a level. Weight in a distant band can pull a mark far out, and the centre too.", "Densities of states are of both spins, and are converged to about 5%, except beside narrow peaks and in dips. Those at the Fermi level are averaged over about 0.1 eV, so beside a steep edge they take in its tail.", "The rest of the states lies in shells that aren't named, such as most elements' outer s, or in no orbital, as between the atoms. Most metals' empty p shells aren't projected on, so their neighbours' counts and shares take in part of that weight.", "The empty d shells of Ba and Sr are projected on for the shares, and not for the counts.", "The d shells of Ba and Sr are wide enough to take in part of the neighbours' states, so their weight at the Fermi level can be too high.", "These states are calculated without spin–orbit coupling, which would split Ba 5p and In 5p."], "structure": {"cell": {"a": 9.239, "c": 4.693}, "sites": [["Ba", "2a", 0, 0, 0], ["Sr", "4h", 0.1717, 0.6717, 0.5], ["In", "4g", 0.3834, 0.8834, 0]], "relaxed_in": "r²SCAN", "starting_structure": "a calculated one from the Alexandria database"}, "values": {"filled_shells": {"Ba 5p": {"electrons_per_atom": 6.0, "centre_eV": -14.34, "lower_mark_eV": -14.6, "upper_mark_eV": -14.2}, "In 5s": {"electrons_per_atom": 1.6, "centre_eV": -5.1, "lower_mark_eV": -6.3, "upper_mark_eV": -2.7}, "In 5p": {"electrons_per_atom": 3.0, "centre_eV": -1.08, "lower_mark_eV": -3.3, "upper_mark_eV": -0.2}}, "states_at_the_fermi_level_per_eV_per_atom": 0.73, "mean_states_per_eV_per_atom_in_ranges_from_the_fermi_level": {"−1.5 to 0 eV": 0.8, "−0.3 to 0 eV": 0.75, "0 to 0.3 eV": 0.91, "0 to 1.5 eV": 1.02}, "shares_at_the_fermi_level_percent": {"In 5p": 46, "Sr 4d": 26, "Ba 5d": 19, "In 5s": 1, "the rest": 7}, "states_at_the_fermi_level_per_eV_per_atom_of_its_element": {"Ba 5d": 0.7, "Sr 4d": 0.47, "In 5s": 0.02, "In 5p": 0.84}}, "ground_state": {"method": "r²SCAN", "program": "our DFT code", "energy_above_hull_meV_per_atom": 63, "magnetic_order": "none"}, "notes_on_the_results": {"notes": ["Within 1.5 eV of the Fermi level the density of states, per eV and atom and averaged over about 0.1 eV, is highest (1.44) at +1.05 eV. Within 1.5 eV of the Fermi level it is lowest (0.21) at the lower end of that range."]}, "run_times": {"this_property": ["Our DFT code, r²SCAN single point with density of states, 2 runs (10 atoms, 128 k-points, 686-point k-mesh for the density of states): 25 s each on 16 vCPUs (AMD EPYC).", "Of these, the runs added for the analysis of the shells (methods run: r²SCAN) used 6.7 vCPU-minutes.", "Of these, the runs added for the analysis of the Fermi level (methods run: r²SCAN) used 6.7 vCPU-minutes.", "A calculation may also rest on runs that weren't added for it."]}}